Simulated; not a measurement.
{"formula": "LiSc(CO3)2", "space_group": "R-3", "property": "band gap", "method": {"name": "HSE06, without phonons or spin–orbit coupling, but for the values that name the coupling", "program": "dft", "known_error": "In our tests on crystals other than halides to which it gave 4 to 6 eV, HSE06 missed 14 measured band gaps by 0.4 eV on average, nearly always too narrow, and 28 edges of absorption by as much, either way."}, "notes": ["Coordinates of k are in the reciprocal axes of the conventional cell."], "structure": {"cell": {"a": 4.72, "c": 15.273}, "sites": [["Li", "3a", 0, 0, 0], ["Sc", "3b", 0, 0, 0.5], ["C", "6c", 0, 0, 0.2483], ["O", "18f", 0.0082, 0.2761, 0.2481]], "relaxed_in": "r²SCAN", "starting_structure": "a calculated one, made by putting other elements into a structure from the Materials Project or the Crystallography Open Database and relaxing it with the learned potential PET-OMat"}, "values": {"band_gap_eV": 6.0, "gap_type": "indirect", "valence_top_at": "zone-boundary point k = (0.5, 0, 0.5)", "conduction_bottom_at": "zone-boundary point k = (0, 0, 1.5)", "least_direct_gap_eV": 6.18, "least_direct_gap_at": "zone-boundary point k = (0.5, 0, 0.5)", "band_gap_with_spin_orbit_eV": 6.0}, "ground_state": {"method": "r²SCAN", "program": "dft", "energy_above_hull_meV_per_atom": 0, "band_gap_eV": 4.56, "magnetic_order": "none"}, "notes_on_the_results": {"notes": ["Spin–orbit coupling doesn't change the gap in r²SCAN on this structure, and so is taken not to change HSE06's.", "The remaining notes are on the crystal's structure and ground state.", "The crystal's relaxation began in space group P-1 with 10 atoms in the primitive cell, and ended within 0.03 Å of the higher symmetry of space group R-3."]}, "run_times": {"this_property": ["HSE06 single point (10 atoms, 4×4×4 k-mesh): 8 s on 16 vCPUs (Intel Xeon).", "r²SCAN+SOC single point with band energies (10 atoms, 100 k-points, with a search for the band edges over many further k-points): 5 s on 16 vCPUs (AMD EPYC).", "Together these used 3.5 vCPU-minutes.", "Of these, the runs added for a study of the band edges with spin–orbit coupling (methods run: r²SCAN+SOC) used 80 vCPU-seconds.", "A calculation may also rest on runs that weren't added for it."]}}